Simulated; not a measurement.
{"material": "amorphous SiO₂/largely crystalline HfO₂ with an oxide layer of Gd, at 10.9×10¹⁴ cations/cm²", "family": "thinner and thicker dipole layers between amorphous silica and largely crystalline hafnia", "design": {"dopant": "Gd", "codopant": null, "share": 50, "cations": 12}, "added_cations_1e14_per_cm2": {"Gd": 10.88}, "method": "Learned potentials made this structure. NEP89 quenched the two films, and PET-MAD relaxed them, and then, with every mass set to 25 u, melted the middle of the stack at 5000 K, held it at 3200 K for 4.5 ps, cooled it to 1400 K in 9 ps and then to 100 K, and relaxed it. r²SCAN in VASP at 420 eV (PAW, Γ point, dipole correction) then relaxed it for up to 12 steps, towards 0.12 eV/Å. Atoms tagged 0 stayed where the potentials put them, and those tagged 2 moved as one body. A threshold shift is the vacuum step of a blank, which is the same stack with a layer of HfO₂, less this stack's. The learned potential is poor for open 4f shells, so it melted Y in place of Gd, and only the DFT relaxation tells the two apart. There Gd is trivalent, with its 4f electrons held in the core, so their levels are left out of the gap. Our DFT code has no PAW file of Eu, Gd or Yb with 4f in the core, so VASP calculated these cells. The undoped ones are our DFT code's. The blank's layer has as many cations as this one. What HSE06 adds to the blank is taken from a blank with eight. No cell was tested for whether bonds still join the silica to the hafnia.", "check_against_measurements": "At this dose the method failed its check. With La, Al and Y, mean shifts from the blank were 0.37 V off, where predicting no shift gives 0.29, though the three came out in the measured order. From the stack with no layer, which wasn't the check's zero, they were 0.20 V off. The measured values were interpolated or scaled from other doses, and the other elements and quantities are unchecked at this one. Measured with Gd alone, in other stacks: about −0.35 V from a cap of unknown dose, though +0.11 V without the gate's silicon overlayer (Caraveo-Frescas et al., Applied Physics Letters, 2012).", "limits": "There is no silicon channel, gate metal or fixed charge, and the layer was put at the interface by hand. The potentials have no explicit long-range electrostatics. PET-MAD's energies favour large dipoles more than r²SCAN's do, so it probably exaggerates differences between layers. The slab's free faces can set its gap. The melt's height is fixed by an assumed volume for each oxide, which the added thickness mostly repeats.", "note": "This is one small glass. Its step scatters from glass to glass by 0.6 to 1.2 V, depending on the layer, so only the mean of many is a prediction. A state's shares are of its weight inside VASP's PAW spheres, and another division would give other shares.", "zero_of_the_shifts": "The blank only adds HfO₂ to HfO₂, which should shift nothing, yet its vacuum step lies 0.41 ± 0.05 V from that of the stack with no layer, for an unknown cause. So the zero of these shifts is unsure by about that much, and those from the blank were mostly more negative than the measured ones.", "threshold_shift_of_all_cells_V": {"mean": -0.701, "standard_error": 0.078, "cells": 128, "mean_from_the_stack_with_no_layer": -0.291}, "r2SCAN": {"vacuum_step_hafnia_less_silica_eV": -0.82, "slab_gap_eV": 4.156, "highest_filled_state_shares": {"Si": 0.0, "O": 0.94, "Hf": 0.06, "Gd": 0.0}, "lowest_empty_state_shares": {"Si": 0.01, "O": 0.18, "Hf": 0.07, "Gd": 0.74}, "threshold_shift_V": -0.685, "largest_force_left_eV_per_angstrom": 0.076, "dopants": {"Gd": {"effective_coordination_number": 5.37, "oxygen_bond_angstrom": 2.293, "share_of_its_oxygens_on_Si": 0.49, "share_of_its_oxygens_on_Hf": 0.49}}, "Si_O_Si_bridges": 39, "oxygens_on_one_Si": 18, "O_O_bonds": 0}, "structure_from_the_learned_potentials": {"cell_angstrom": [10.5, 10.5, 31.0], "elements": "Si O Si O O O O O O Si O O Si O O O Si O O O Si O O O Si O O O O O Si O Si Si Si Si Si Si O O O O O Si Si O O O Si O O Si O Si Si O O Si O Si O O O O Si O O O O O Si O O Hf O O O O O O O O Hf Hf O Hf O O Hf O O O O O O O O O Hf Hf Hf Hf Hf Hf Hf O Hf O O O O O Hf Hf Hf Hf O O O Hf O O O Hf O O O Hf O O O O O Hf Hf O O O O Hf O Hf O O O Gd O O O Gd Gd Gd Gd Gd O Gd Gd O O Gd O O O O O O Gd Gd O O Gd O O O", "tags": "001010011000010001111111000001010000111000110110110101100110010001101110211221221112112121212112221212111221111211212211222211222212122112121221111111111111111111111111111111", "positions_angstrom": [[4.132, 8.754, 6.072], [2.688, 8.373, 5.37], [8.403, 8.969, 14.095], [7.721, 10.191, 6.434], [8.674, 4.95, 19.674], [3.812, 10.216, 6.68], [1.936, 1.716, 6.191], [3.609, 8.894, 12.54], [5.835, 8.468, 11.268], [5.612, 3.394, 6.784], [0.353, 2.418, 8.28], [10.269, 0.332, 6.787], [8.254, 7.881, 8.608], [9.26, 2.911, 10.435], [8.756, 3.938, 8.043], [3.432, 5.638, 8.49], [9.342, 2.672, 8.874], [1.75, 2.067, 10.925], [1.784, 5.569, 12.555], [6.006, 4.348, 10.892], [7.115, 7.266, 16.325], [3.998, 3.006, 10.277], [3.149, 5.42, 16.011], [1.452, 6.084, 10.013], [0.407, 1.832, 6.742], [3.043, 1.366, 8.46], [9.001, 9.326, 8.59], [4.945, 4.82, 6.361], [0.233, 7.231, 5.692], [1.554, 0.75, 13.302], [9.237, 6.753, 6.13], [4.34, 6.406, 11.81], [8.638, 3.799, 6.416], [2.546, 6.866, 9.115], [3.883, 5.871, 6.936], [1.753, 7.31, 6.218], [0.746, 6.216, 11.472], [7.994, 2.743, 16.953], [3.872, 10.143, 15.948], [9.83, 2.774, 5.915], [2.514, 5.866, 6.04], [5.71, 3.415, 8.388], [9.942, 5.233, 11.504], [1.401, 2.159, 12.531], [7.04, 8.724, 6.214], [5.67, 6.869, 15.685], [3.812, 0.431, 10.837], [8.46, 1.379, 8.396], [5.656, 3.03, 9.965], [7.301, 10.089, 14.388], [4.424, 7.41, 6.96], [7.27, 7.655, 11.541], [5.634, 8.903, 5.41], [6.668, 4.716, 12.363], [9.421, 3.736, 11.806], [9.16, 6.843, 7.753], [8.917, 5.226, 5.703], [3.1, 1.604, 10.07], [7.969, 7.401, 10.107], [3.354, 1.25, 6.892], [6.888, 8.104, 7.736], [0.437, 7.725, 11.842], [7.098, 3.296, 6.119], [4.581, 2.198, 6.38], [8.854, 0.055, 7.546], [8.004, 3.826, 12.57], [3.39, 7.953, 9.984], [1.863, 7.658, 7.837], [7.105, 6.267, 12.319], [1.827, 7.707, 14.925], [4.212, 7.924, 11.412], [8.114, 7.74, 5.468], [9.128, 1.579, 25.575], [6.783, 1.575, 19.343], [7.909, 5.094, 22.038], [6.319, 1.576, 25.626], [9.129, 5.081, 25.573], [5.079, 5.285, 20.933], [1.389, 3.328, 23.814], [3.884, 8.577, 25.576], [0.106, 6.604, 20.95], [0.254, 3.43, 21.066], [9.693, 5.405, 17.832], [10.423, 10.326, 25.202], [7.343, 10.158, 19.93], [4.389, 3.27, 21.436], [3.879, 1.584, 25.571], [5.107, 1.338, 20.882], [7.756, 1.578, 24.102], [5.046, 8.622, 20.95], [3.92, 6.827, 23.617], [2.625, 6.693, 19.961], [9.135, 8.579, 25.576], [4.202, 2.794, 16.18], [6.94, 3.335, 18.106], [3.876, 5.081, 25.577], [6.318, 5.077, 25.627], [3.914, 3.334, 23.616], [6.458, 5.036, 19.322], [5.173, 6.828, 25.202], [3.374, 10.404, 17.918], [2.508, 5.079, 24.1], [8.749, 3.331, 21.269], [8.644, 6.716, 21.204], [3.918, 6.904, 21.465], [6.639, 3.328, 23.813], [10.426, 6.828, 25.198], [8.791, 1.861, 19.864], [5.369, 0.456, 18.235], [7.95, 1.6, 22.093], [0.085, 10.237, 20.58], [9.165, 3.327, 23.619], [1.389, 5.068, 20.526], [6.148, 8.732, 19.111], [7.756, 5.078, 24.102], [3.905, 10.285, 21.52], [9.168, 10.326, 23.618], [1.069, 5.078, 25.624], [2.674, 8.569, 22.001], [8.79, 10.426, 21.339], [1.069, 1.577, 25.63], [6.325, 8.579, 25.628], [6.642, 10.327, 23.81], [5.168, 3.328, 25.2], [6.457, 3.316, 20.532], [10.064, 7.42, 18.365], [6.644, 6.829, 23.816], [5.176, 10.326, 25.2], [1.392, 10.328, 23.814], [3.919, 10.325, 23.619], [4.941, 5.001, 18.051], [9.169, 6.829, 23.616], [2.987, 3.469, 20.026], [2.511, 8.579, 24.102], [2.505, 1.578, 24.103], [2.752, 1.568, 21.95], [2.748, 5.108, 22.041], [1.395, 6.83, 23.808], [2.473, 3.111, 13.361], [10.419, 3.327, 25.202], [8.199, 8.561, 21.91], [7.761, 8.578, 24.103], [1.076, 8.576, 25.625], [1.044, 4.764, 18.532], [1.812, 8.974, 17.563], [3.709, 4.48, 12.022], [5.078, 1.17, 13.845], [8.202, 7.686, 15.15], [4.38, 8.468, 18.216], [1.183, 8.388, 19.723], [3.667, 7.652, 16.304], [1.474, 5.5, 14.73], [1.377, 1.616, 20.126], [0.07, 8.21, 16.347], [8.14, 8.615, 12.501], [3.05, 3.842, 17.794], [3.269, 1.461, 14.767], [7.108, 2.856, 15.589], [9.377, 3.535, 17.018], [6.193, 0.672, 15.86], [2.724, 10.234, 19.894], [9.969, 9.294, 14.378], [7.845, 1.165, 17.36], [7.012, 8.578, 17.272], [6.31, 1.731, 10.587], [7.62, 5.921, 17.131], [5.562, 0.232, 12.022], [1.448, 9.018, 13.162], [7.039, 7.019, 19.807], [2.3, 1.63, 18.022], [5.574, 4.494, 15.834], [10.418, 6.047, 16.048], [10.459, 2.892, 12.727], [5.51, 4.425, 13.456]]}, "structure_after_r2SCAN": {"cell_angstrom": [10.5, 10.5, 31.0], "elements": "Si O Si O O O O O O Si O O Si O O O Si O O O Si O O O Si O O O O O Si O Si Si Si Si Si Si O O O O O Si Si O O O Si O O Si O Si Si O O Si O Si O O O O Si O O O O O Si O O Hf O O O O O O O O Hf Hf O Hf O O Hf O O O O O O O O O Hf Hf Hf Hf Hf Hf Hf O Hf O O O O O Hf Hf Hf Hf O O O Hf O O O Hf O O O Hf O O O O O Hf Hf O O O O Hf O Hf O O O Gd O O O Gd Gd Gd Gd Gd O Gd Gd O O Gd O O O O O O Gd Gd O O Gd O O O", "tags": "001010011000010001111111000001010000111000110110110101100110010001101110211221221112112121212112221212111221111211212211222211222212122112121221111111111111111111111111111111", "positions_angstrom": [[4.132, 8.754, 6.072], [2.688, 8.373, 5.37], [8.297, 9.024, 13.958], [7.721, 10.191, 6.434], [8.487, 4.907, 19.462], [3.812, 10.216, 6.68], [1.936, 1.716, 6.191], [3.601, 8.83, 12.557], [5.791, 8.406, 11.229], [5.612, 3.394, 6.784], [0.353, 2.418, 8.28], [10.269, 0.332, 6.787], [8.254, 7.881, 8.608], [9.231, 2.887, 10.433], [8.756, 3.938, 8.043], [3.432, 5.638, 8.49], [9.342, 2.672, 8.874], [1.738, 2.224, 10.926], [1.69, 5.549, 12.414], [6.016, 4.339, 10.834], [6.985, 7.244, 16.135], [3.999, 2.994, 10.239], [3.004, 5.287, 15.795], [1.385, 6.073, 9.908], [0.407, 1.832, 6.742], [3.043, 1.366, 8.46], [9.001, 9.326, 8.59], [4.945, 4.82, 6.361], [0.233, 7.231, 5.692], [1.408, 0.775, 13.209], [9.237, 6.753, 6.13], [4.3, 6.337, 11.796], [8.638, 3.799, 6.416], [2.546, 6.866, 9.115], [3.883, 5.871, 6.936], [1.753, 7.31, 6.218], [0.66, 6.22, 11.349], [7.898, 2.655, 16.802], [3.724, 10.018, 15.793], [9.83, 2.774, 5.915], [2.514, 5.866, 6.04], [5.71, 3.415, 8.388], [9.835, 5.263, 11.403], [1.304, 2.216, 12.517], [7.04, 8.724, 6.214], [5.569, 6.822, 15.458], [3.675, 0.434, 10.883], [8.46, 1.379, 8.396], [5.651, 3.009, 9.947], [7.117, 10.101, 14.146], [4.424, 7.41, 6.96], [7.231, 7.619, 11.495], [5.634, 8.903, 5.41], [6.61, 4.711, 12.32], [9.345, 3.772, 11.769], [9.16, 6.843, 7.753], [8.917, 5.226, 5.703], [3.058, 1.629, 10.07], [7.935, 7.35, 10.073], [3.354, 1.25, 6.892], [6.888, 8.104, 7.736], [0.369, 7.738, 11.704], [7.098, 3.296, 6.119], [4.581, 2.198, 6.38], [8.854, 0.055, 7.546], [7.951, 3.84, 12.558], [3.366, 7.938, 10.004], [1.863, 7.658, 7.837], [7.052, 6.259, 12.31], [1.648, 7.603, 14.773], [4.194, 7.861, 11.426], [8.114, 7.74, 5.468], [8.928, 1.552, 25.311], [6.626, 1.53, 19.172], [7.72, 5.073, 21.789], [6.119, 1.55, 25.362], [8.929, 5.054, 25.309], [4.907, 5.252, 20.727], [1.189, 3.301, 23.55], [3.684, 8.55, 25.312], [-0.056, 6.501, 20.758], [0.074, 3.415, 20.838], [9.535, 5.343, 17.655], [10.223, 10.299, 24.938], [7.172, 10.136, 19.758], [4.21, 3.255, 21.218], [3.679, 1.557, 25.307], [4.906, 1.325, 20.686], [7.556, 1.551, 23.838], [4.843, 8.611, 20.726], [3.72, 6.8, 23.353], [2.476, 6.62, 19.738], [8.935, 8.552, 25.312], [4.273, 2.678, 16.141], [6.788, 3.315, 17.88], [3.676, 5.054, 25.313], [6.118, 5.05, 25.363], [3.714, 3.308, 23.352], [6.309, 5.01, 19.152], [4.973, 6.801, 24.938], [3.214, 10.269, 17.746], [2.308, 5.052, 23.836], [8.586, 3.311, 21.05], [8.488, 6.682, 20.976], [3.752, 6.878, 21.227], [6.439, 3.301, 23.549], [10.226, 6.801, 24.934], [8.653, 1.84, 19.66], [5.206, 0.335, 18.124], [7.746, 1.572, 21.836], [-0.114, 10.208, 20.357], [8.965, 3.3, 23.355], [1.24, 5.01, 20.296], [5.974, 8.72, 18.928], [7.556, 5.051, 23.838], [3.694, 10.29, 21.289], [8.968, 10.3, 23.354], [0.87, 5.052, 25.36], [2.478, 8.53, 21.738], [8.618, 10.392, 21.142], [0.869, 1.55, 25.366], [6.125, 8.552, 25.364], [6.442, 10.3, 23.546], [4.968, 3.301, 24.936], [6.281, 3.281, 20.31], [9.869, 7.327, 18.222], [6.444, 6.802, 23.552], [4.976, 10.299, 24.936], [1.192, 10.302, 23.55], [3.719, 10.298, 23.355], [4.815, 5.041, 17.872], [8.969, 6.802, 23.352], [2.816, 3.412, 19.81], [2.311, 8.552, 23.838], [2.305, 1.552, 23.839], [2.526, 1.52, 21.712], [2.585, 5.066, 21.801], [1.195, 6.803, 23.544], [2.309, 3.158, 13.443], [10.219, 3.3, 24.938], [8.042, 8.522, 21.67], [7.561, 8.551, 23.839], [0.876, 8.55, 25.361], [0.884, 4.708, 18.318], [1.651, 8.899, 17.416], [3.619, 4.403, 12.004], [4.82, 1.186, 13.796], [8.084, 7.736, 15.0], [4.212, 8.384, 18.046], [1.011, 8.336, 19.581], [3.551, 7.536, 16.103], [1.269, 5.34, 14.569], [1.124, 1.588, 19.805], [-0.092, 8.164, 16.187], [8.135, 8.602, 12.382], [2.961, 3.814, 17.594], [3.025, 1.44, 14.848], [7.098, 2.736, 15.39], [9.279, 3.441, 16.895], [6.0, 0.644, 15.739], [2.522, 10.234, 19.674], [9.843, 9.382, 14.281], [7.682, 1.101, 17.267], [6.832, 8.535, 17.1], [6.265, 1.69, 10.564], [7.496, 5.877, 16.904], [5.506, 0.199, 12.058], [1.386, 9.016, 13.055], [6.861, 6.992, 19.608], [2.161, 1.528, 17.64], [5.6, 4.415, 15.728], [10.209, 5.984, 15.878], [10.384, 2.981, 12.725], [5.448, 4.37, 13.383]]}, "run_times": ["melt and quench of 2 cells with the learned potential PET-MAD, 64 runs (174 atoms): 2,160 to 6,438 s each on 4 vCPUs (AMD EPYC, Intel Xeon).", "r²SCAN relaxation in VASP, 128 runs (174 atoms): 1,332 to 7,507 s each on 16 vCPUs (AMD EPYC, Intel Xeon).", "HSE06 single point in VASP, 4 runs (174 atoms): 1,498 to 1,744 s each on 16 vCPUs (AMD EPYC)."]}